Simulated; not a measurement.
{"material": "Pt₃In on CdS(000-1)", "family": "metallic compounds on III–V and II–VI semiconductors", "design": {"semiconductor": "CdS", "face": "(000-1)", "contact": "Pt3In"}, "name": "Pt₃In on CdS(000-1)", "semiconductor": "CdS", "semiconductor_face": "(000-1)", "contact": "Pt3In", "contact_structure": "relaxed from COD 9009698", "contact_space_group": "Pm-3m", "spin": "none, so any magnetic order is left out", "terminating_element": null, "segregated_element": null, "method": "Periodic cells of alternating semiconductor and contact, each with two interfaces and its own orientation of the contact, which takes the strain. The learned potential PET-MAD chose each cell's endings and arrangement. Our DFT code then relaxed all but the semiconductor's middle in r²SCAN (PAW, 480 eV). A barrier joins r²SCAN's Fermi level to the bulk's HSE06 band edges through the electrostatic potential in that middle, with spin–orbit coupling in the valence edge. It is the named face's, and the interface energy is the mean of that face's and the opposite one's. The interface energy is against the bulk semiconductor and the strained contact, whose strain energy is the learned potential's, at the chemical potentials given, which are in the middle of any range that is left free, and against the pure element for any added atoms. That with no reservoir has each cell at the potentials that favour it least, of those that the two crystals allow. A relaxation has settled once its forces are under 0.12 eV/Å and the next step promises under 0.03 eV, or once they are under 0.35 eV/Å and two steps have gained under 0.03 eV.", "check_against_measurements": {"summary": "This method failed its comparison with measurements on such contacts. Against 47 published barriers of cleanly laid contacts on III–V crystals, nearly all pure metals and two on an antimony-covered face, it was 0.30 eV off (root mean square), and 0.19 eV too low on average. The difference between two contacts on one crystal was 0.22 eV off, which is worse than the 0.17 eV of predicting none, though the difference between two semiconductors under one metal did beat that. These compounds, the ordered alloys and interface energies are unchecked. So these values are this method's, and aren't known to be a real contact's.", "properties": {}}, "notes": ["with one cell, the barrier is that of the arrangement found, and another search could give a different one", "on this polar face the barrier is rough, as the potential's slope in the semiconductor's middle is followed in a straight line to the face", "every interface is clean and at 0 K; the search lets the outer 3 to 4 Å of each crystal mix, which for a reactive metal can take up most or all of the contact, as that may be only 11 Å thick", "the search is short and can miss the lowest arrangement, and the barriers have no image lowering or band bending", "the k-mesh is shifted to leave out the zone's centre, so states at a band's very edge aren't sampled; a negative barrier means that the Fermi level lies in the band, and its size is rough", "VASP supplied the band edges' small steps from the k-mesh to the true extrema, and the spin–orbit shift", "the search could add or remove outer atoms, so the element that meets the contact needn't be the one that usually ends this face", "the comparison with measurements above has no II–VI crystal; in a separate one, electron barriers on ZnS, ZnTe and CdTe were nearly 0.4 eV too low"], "caution": "Some of these results are doubtful; see the notes after them.", "electron_barrier_eV": 0.07, "hole_barrier_eV": 2.1, "hse06_band_gap_eV": 2.16, "interface_energy_J_per_m2": 0.77, "interface_energy_with_no_reservoir_J_per_m2": 1.24, "values_are": "means over the cells", "cells_without_a_result": 0, "barrier_standard_error_eV": 0.14, "barrier_standard_error_is": "from the 0.14 eV by which such a contact's cells usually scatter", "chemical_potentials_against_the_elements_eV": {"Cd": -0.81, "S": -0.81, "Pt": -0.29, "In": -0.87}, "cells": [{"contact_face": "(111)", "contact_strains_percent": [-2.8, -2.8], "area_angstrom2": 105.4, "formula": "Cd55In26Pt71S50", "electron_barrier_eV": 0.07, "hole_barrier_eV": 2.1, "interface_energy_J_per_m2": 0.77, "rough_electron_barrier_at_the_opposite_face_eV": 0.54, "k_mesh": [4, 4, 1], "largest_force_eV_per_angstrom": 0.049, "relaxation_settled": true, "thickest_mixed_layer_angstrom": 0.0, "contact_atoms": 97, "contact_atoms_over_3.6_angstrom_from_the_semiconductors": 70, "structure_from_the_learned_potential": {"lattice_angstrom": [[8.341, 7.223, 0.0], [-10.426, 3.612, 0.0], [8.382, 1.028, 40.508]], "species": ["In", "In", "In", "Pt", "In", "Pt", "Pt", "Pt", "Pt", "Pt", "Pt", "Pt", "Pt", "Pt", "Pt", "Pt", "Pt", "Pt", "Pt", "Pt", "Pt", "Pt", "Pt", "Pt", "Pt", "Pt", "In", "In", "Pt", "In", "In", "In", "In", "Cd", "Cd", "Cd", "Cd", "Cd", "Cd", "S", "S", "S", "S", "S", "S", "S", "Cd", "Cd", "Cd", "Cd", "Cd", "Cd", "Cd", "Cd", "S", "S", "S", "S", "S", "S", "S", "Cd", "Cd", "Cd", "Cd", "Cd", "Cd", "Cd", "S", "S", "S", "S", "S", "S", "S", "Cd", "Cd", "Cd", "Cd", "Cd", "Cd", "Cd", "S", "S", "S", "S", "S", "S", "S", "Cd", "Cd", "Cd", "Cd", "Cd", "Cd", "Cd", "S", "S", "S", "S", "S", "S", "S", "Cd", "Cd", "Cd", "Cd", "Cd", "Cd", "Cd", "S", "S", "S", "S", "S", "S", "S", "Cd", "Cd", "Cd", "Cd", "Cd", "Cd", "Cd", "S", "S", "S", "S", "S", "S", "S", "Cd", "Cd", "Cd", "Cd", "Cd", "Cd", "S", "In", "Pt", "Pt", "Pt", "Pt", "Pt", "Pt", "In", "In", "In", "Pt", "Pt", "Pt", "Pt", "Pt", "Pt", "Pt", "Pt", "Pt", "Pt", "Pt", "Pt", "Pt", "Pt", "Pt", "In", "In", "In", "Pt", "Pt", "Pt", "In", "Pt", "Pt", "Pt", "Pt", "In", "In", "In", "In", "Pt", "Pt", "Pt", "Pt", "Pt", "Pt", "Pt", "Pt", "Pt", "Pt", "Pt", "Pt", "In", "In", "In", "In", "Pt", "Pt", "Pt", "Pt", "Pt", "Pt", "Pt", "Pt"], "cartesian_positions_angstrom": [[-7.307, 5.574, -17.557], [-2.112, 3.797, -17.543], [-3.171, 9.216, -17.487], [-4.219, 2.003, -17.546], [2.047, 7.396, -17.439], [-1.6, 1.087, -17.535], [-2.624, 6.499, -17.54], [-9.433, 3.783, -17.515], [4.647, 6.499, -17.52], [-5.252, 7.406, -17.533], [-4.733, 4.697, -17.552], [-0.548, 8.29, -17.504], [-6.812, 2.897, -17.508], [-0.018, 5.6, -17.476], [0.507, 2.866, -17.479], [2.593, 4.678, -17.468], [-3.695, 7.711, -15.191], [-2.684, 2.335, -15.184], [-3.212, 5.024, -15.191], [3.603, 7.779, -15.135], [-1.606, 9.503, -15.12], [-0.593, 4.098, -15.118], [-7.972, 4.208, -15.094], [6.191, 6.851, -15.045], [0.986, 8.697, -15.072], [-5.83, 6.0, -15.045], [1.97, 3.306, -15.022], [-5.302, 3.267, -15.073], [1.53, 5.923, -14.94], [4.207, 5.114, -15.046], [-0.149, 1.35, -15.059], [-1.102, 6.814, -14.996], [2.183, 7.588, -12.838], [-3.184, 8.989, -12.818], [-0.136, 9.826, -12.71], [-7.256, 5.444, -12.677], [-2.25, 1.312, -12.64], [-4.055, 4.929, -12.597], [-0.024, 4.848, -12.528], [-6.151, 3.457, -11.542], [0.057, 7.299, -11.501], [-0.071, 0.103, -11.504], [-2.082, 3.649, -11.508], [1.993, 3.625, -11.334], [-4.162, 7.18, -11.31], [4.17, 7.336, -11.297], [4.142, 4.847, -11.198], [-6.244, 3.633, -9.018], [-2.084, 10.817, -8.991], [0.046, 7.228, -8.962], [-2.088, 3.618, -8.987], [1.995, 3.541, -8.744], [-4.06, 7.182, -8.734], [4.167, 7.339, -8.682], [4.171, 4.821, -8.103], [-0.041, 4.851, -8.054], [-8.331, 4.748, -8.054], [-2.011, 8.449, -8.044], [-2.023, 1.237, -8.046], [-4.173, 4.765, -8.048], [2.047, 8.487, -8.031], [-8.341, 4.816, -5.5], [4.17, 4.816, -5.5], [-4.17, 4.816, -5.5], [-2.085, 8.427, -5.5], [-2.085, 1.204, -5.5], [0.0, 4.816, -5.5], [2.085, 8.427, -5.5], [-6.256, 3.612, -4.666], [-4.17, 7.223, -4.666], [-2.085, 3.612, -4.666], [0.0, 7.223, -4.666], [0.0, 0.0, -4.666], [2.085, 3.612, -4.666], [4.17, 7.223, -4.666], [-6.256, 3.612, -2.112], [-4.17, 7.223, -2.112], [-2.085, 3.612, -2.112], [0.0, 7.223, -2.112], [0.0, 0.0, -2.112], [2.085, 3.612, -2.112], [4.17, 7.223, -2.112], [-8.341, 4.816, -1.277], [4.17, 4.816, -1.277], [-4.17, 4.816, -1.277], [-2.085, 8.427, -1.277], [-2.085, 1.204, -1.277], [0.0, 4.816, -1.277], [2.085, 8.427, -1.277], [-8.341, 4.816, 1.277], [4.17, 4.816, 1.277], [-4.17, 4.816, 1.277], [-2.085, 8.427, 1.277], [-2.085, 1.204, 1.277], [0.0, 4.816, 1.277], [2.085, 8.427, 1.277], [-6.256, 3.612, 2.112], [-4.17, 7.223, 2.112], [-2.085, 3.612, 2.112], [0.0, 7.223, 2.112], [0.0, 0.0, 2.112], [2.085, 3.612, 2.112], [4.17, 7.223, 2.112], [-6.256, 3.612, 4.666], [-4.17, 7.223, 4.666], [-2.085, 3.612, 4.666], [0.0, 7.223, 4.666], [0.0, 0.0, 4.666], [2.085, 3.612, 4.666], [4.17, 7.223, 4.666], [-8.341, 4.816, 5.5], [4.17, 4.816, 5.5], [-4.17, 4.816, 5.5], [-2.085, 8.427, 5.5], [-2.085, 1.204, 5.5], [0.0, 4.816, 5.5], [2.085, 8.427, 5.5], [4.216, 4.974, 8.003], [-2.271, 1.155, 8.002], [2.2, 8.291, 8.002], [-4.216, 4.834, 8.042], [-0.01, 4.764, 8.042], [-2.055, 8.437, 8.043], [-8.352, 4.808, 8.094], [-0.085, 0.035, 8.843], [2.15, 3.649, 8.843], [-6.263, 3.52, 8.841], [-4.163, 7.269, 8.88], [-2.148, 3.589, 8.866], [0.035, 7.177, 8.866], [4.161, 7.212, 9.161], [2.943, 4.202, 11.166], [-0.931, 0.477, 11.169], [-6.201, 2.575, 11.167], [-2.877, 3.281, 11.245], [-4.068, 8.085, 11.25], [0.673, 6.719, 11.247], [-8.347, 4.822, 11.757], [4.166, 7.238, 13.264], [-2.04, 1.778, 13.361], [4.629, 4.507, 13.358], [1.57, 8.197, 13.36], [6.761, 6.287, 13.379], [-4.649, 2.735, 13.376], [2.049, 5.464, 13.378], [-1.061, 8.991, 13.476], [-0.042, 3.666, 13.466], [-5.16, 5.447, 13.448], [0.525, 0.873, 13.511], [2.563, 2.733, 13.503], [-7.267, 3.651, 13.508], [-2.587, 4.544, 13.609], [-3.127, 7.21, 13.619], [-0.551, 6.344, 13.618], [3.141, 8.431, 15.789], [3.646, 5.746, 15.782], [5.718, 7.527, 15.792], [-0.525, 2.112, 15.855], [-6.259, 6.633, 15.838], [0.523, 9.343, 15.859], [1.558, 3.933, 15.855], [-5.726, 3.919, 15.849], [-2.094, 10.236, 15.869], [-3.124, 3.0, 15.843], [1.056, 6.648, 15.846], [-4.192, 8.448, 15.844], [-3.662, 5.722, 15.95], [-1.565, 7.545, 15.961], [-1.034, 4.817, 15.957], [-8.344, 4.827, 15.919], [-4.702, 6.938, 18.238], [0.528, 5.127, 18.256], [-8.865, 3.317, 18.277], [-3.65, 1.512, 18.214], [3.127, 4.229, 18.201], [-2.087, 6.03, 18.283], [-1.048, 0.614, 18.223], [-6.253, 2.419, 18.215], [-2.612, 8.748, 18.266], [2.607, 6.939, 18.205], [-6.778, 5.131, 18.251], [-1.566, 3.315, 18.264], [5.208, 6.033, 18.209], [0.005, 7.841, 18.268], [1.038, 2.419, 18.273], [-4.176, 4.216, 18.256], [2.607, 2.712, 20.619], [-2.605, 4.514, 20.623], [6.781, 6.33, 20.604], [1.572, 8.14, 20.598], [0.004, 3.619, 20.641], [-5.212, 5.425, 20.62], [4.175, 7.234, 20.596], [-1.037, 9.036, 20.665], [4.692, 4.523, 20.581], [-0.519, 6.332, 20.624], [0.529, 0.906, 20.639], [-4.688, 2.716, 20.605], [2.095, 5.422, 20.58], [-3.129, 7.23, 20.61], [-2.08, 1.81, 20.612], [-7.292, 3.622, 20.621]]}, "structure_relaxed_in_r2scan": {"lattice_angstrom": [[8.341, 7.223, 0.0], [-10.426, 3.612, 0.0], [8.408, 1.029, 40.542]], "species": ["In", "In", "In", "Pt", "In", "Pt", "Pt", "Pt", "Pt", "Pt", "Pt", "Pt", "Pt", "Pt", "Pt", "Pt", "Pt", "Pt", "Pt", "Pt", "Pt", "Pt", "Pt", "Pt", "Pt", "Pt", "In", "In", "Pt", "In", "In", "In", "In", "Cd", "Cd", "Cd", "Cd", "Cd", "Cd", "S", "S", "S", "S", "S", "S", "S", "Cd", "Cd", "Cd", "Cd", "Cd", "Cd", "Cd", "Cd", "S", "S", "S", "S", "S", "S", "S", "Cd", "Cd", "Cd", "Cd", "Cd", "Cd", "Cd", "S", "S", "S", "S", "S", "S", "S", "Cd", "Cd", "Cd", "Cd", "Cd", "Cd", "Cd", "S", "S", "S", "S", "S", "S", "S", "Cd", "Cd", "Cd", "Cd", "Cd", "Cd", "Cd", "S", "S", "S", "S", "S", "S", "S", "Cd", "Cd", "Cd", "Cd", "Cd", "Cd", "Cd", "S", "S", "S", "S", "S", "S", "S", "Cd", "Cd", "Cd", "Cd", "Cd", "Cd", "Cd", "S", "S", "S", "S", "S", "S", "S", "Cd", "Cd", "Cd", "Cd", "Cd", "Cd", "S", "In", "Pt", "Pt", "Pt", "Pt", "Pt", "Pt", "In", "In", "In", "Pt", "Pt", "Pt", "Pt", "Pt", "Pt", "Pt", "Pt", "Pt", "Pt", "Pt", "Pt", "Pt", "Pt", "Pt", "In", "In", "In", "Pt", "Pt", "Pt", "In", "Pt", "Pt", "Pt", "Pt", "In", "In", "In", "In", "Pt", "Pt", "Pt", "Pt", "Pt", "Pt", "Pt", "Pt", "Pt", "Pt", "Pt", "Pt", "In", "In", "In", "In", "Pt", "Pt", "Pt", "Pt", "Pt", "Pt", "Pt", "Pt"], "cartesian_positions_angstrom": [[-7.305, 5.574, -17.566], [-2.106, 3.798, -17.58], [-3.168, 9.212, -17.531], [-4.214, 2.001, -17.561], [2.045, 7.394, -17.478], [-1.605, 1.084, -17.537], [-2.625, 6.492, -17.565], [-9.426, 3.787, -17.51], [4.652, 6.5, -17.539], [-5.262, 7.4, -17.545], [-4.732, 4.696, -17.555], [-0.543, 8.287, -17.514], [-6.815, 2.892, -17.53], [-0.009, 5.598, -17.486], [0.505, 2.861, -17.487], [2.583, 4.681, -17.489], [-3.694, 7.715, -15.233], [-2.699, 2.351, -15.184], [-3.208, 5.024, -15.202], [3.585, 7.778, -15.178], [-1.631, 9.489, -15.134], [-0.614, 4.086, -15.128], [-7.972, 4.213, -15.081], [6.191, 6.846, -15.05], [0.985, 8.691, -15.064], [-5.84, 6.011, -15.045], [1.966, 3.303, -15.026], [-5.32, 3.274, -15.102], [1.528, 5.927, -14.932], [4.201, 5.117, -15.055], [-0.151, 1.344, -15.047], [-1.101, 6.81, -15.029], [2.194, 7.602, -12.857], [-3.183, 8.96, -12.844], [-0.146, 9.829, -12.735], [-7.254, 5.446, -12.693], [-2.193, 1.334, -12.643], [-4.037, 4.869, -12.604], [-0.029, 4.861, -12.558], [-6.153, 3.471, -11.514], [0.066, 7.306, -11.486], [-0.084, 0.075, -11.484], [-2.065, 3.651, -11.466], [1.986, 3.626, -11.325], [-4.177, 7.155, -11.329], [4.198, 7.337, -11.317], [4.136, 4.847, -11.29], [-6.248, 3.641, -9.003], [-2.094, 10.812, -8.98], [0.051, 7.229, -8.962], [-2.088, 3.619, -8.957], [2.003, 3.546, -8.76], [-4.069, 7.19, -8.77], [4.163, 7.333, -8.721], [4.172, 4.822, -8.097], [-0.032, 4.85, -8.036], [-8.341, 4.753, -8.042], [-2.018, 8.439, -8.036], [-2.034, 1.229, -8.031], [-4.175, 4.779, -8.033], [2.056, 8.486, -8.022], [-8.341, 4.816, -5.5], [4.17, 4.816, -5.5], [-4.17, 4.816, -5.5], [-2.085, 8.427, -5.5], [-2.085, 1.204, -5.5], [0.0, 4.816, -5.5], [2.085, 8.427, -5.5], [-6.256, 3.612, -4.666], [-4.17, 7.223, -4.666], [-2.085, 3.612, -4.666], [0.0, 7.223, -4.666], [0.0, 0.0, -4.666], [2.085, 3.612, -4.666], [4.17, 7.223, -4.666], [-6.256, 3.612, -2.112], [-4.17, 7.223, -2.112], [-2.085, 3.612, -2.112], [0.0, 7.223, -2.112], [0.0, 0.0, -2.112], [2.085, 3.612, -2.112], [4.17, 7.223, -2.112], [-8.341, 4.816, -1.277], [4.17, 4.816, -1.277], [-4.17, 4.816, -1.277], [-2.085, 8.427, -1.277], [-2.085, 1.204, -1.277], [0.0, 4.816, -1.277], [2.085, 8.427, -1.277], [-8.341, 4.816, 1.277], [4.17, 4.816, 1.277], [-4.17, 4.816, 1.277], [-2.085, 8.427, 1.277], [-2.085, 1.204, 1.277], [0.0, 4.816, 1.277], [2.085, 8.427, 1.277], [-6.256, 3.612, 2.112], [-4.17, 7.223, 2.112], [-2.085, 3.612, 2.112], [0.0, 7.223, 2.112], [0.0, 0.0, 2.112], [2.085, 3.612, 2.112], [4.17, 7.223, 2.112], [-6.256, 3.612, 4.666], [-4.17, 7.223, 4.666], [-2.085, 3.612, 4.666], [0.0, 7.223, 4.666], [0.0, 0.0, 4.666], [2.085, 3.612, 4.666], [4.17, 7.223, 4.666], [-8.341, 4.816, 5.5], [4.17, 4.816, 5.5], [-4.17, 4.816, 5.5], [-2.085, 8.427, 5.5], [-2.085, 1.204, 5.5], [0.0, 4.816, 5.5], [2.085, 8.427, 5.5], [4.222, 4.973, 8.007], [-2.254, 1.17, 8.008], [2.19, 8.297, 8.008], [-4.201, 4.83, 8.051], [-0.004, 4.781, 8.051], [-2.062, 8.444, 8.051], [-8.347, 4.811, 8.106], [-0.084, 0.041, 8.829], [2.158, 3.656, 8.821], [-6.257, 3.52, 8.826], [-4.163, 7.267, 8.88], [-2.133, 3.597, 8.883], [0.027, 7.19, 8.878], [4.166, 7.221, 9.135], [2.927, 4.166, 11.166], [-0.914, 0.477, 11.175], [-6.231, 2.596, 11.17], [-2.902, 3.234, 11.25], [-4.104, 8.121, 11.247], [0.71, 6.724, 11.252], [-8.357, 4.821, 11.772], [4.16, 7.23, 13.276], [-2.044, 1.768, 13.355], [4.615, 4.501, 13.344], [1.563, 8.205, 13.349], [6.756, 6.271, 13.362], [-4.648, 2.73, 13.354], [2.03, 5.462, 13.348], [-1.064, 8.991, 13.462], [-0.043, 3.656, 13.452], [-5.169, 5.437, 13.439], [0.523, 0.867, 13.526], [2.554, 2.73, 13.514], [-7.272, 3.655, 13.518], [-2.591, 4.521, 13.631], [-3.145, 7.209, 13.629], [-0.551, 6.348, 13.634], [3.126, 8.429, 15.805], [3.634, 5.741, 15.796], [5.715, 7.526, 15.817], [-0.538, 2.115, 15.867], [-6.262, 6.63, 15.842], [0.514, 9.336, 15.875], [1.553, 3.935, 15.87], [-5.728, 3.918, 15.853], [-2.11, 10.231, 15.877], [-3.137, 2.99, 15.852], [1.052, 6.646, 15.848], [-4.207, 8.448, 15.846], [-3.656, 5.722, 15.962], [-1.576, 7.54, 15.971], [-1.042, 4.82, 15.966], [-8.354, 4.822, 15.926], [-4.707, 6.942, 18.247], [0.528, 5.13, 18.276], [-8.869, 3.316, 18.299], [-3.654, 1.505, 18.235], [3.125, 4.223, 18.195], [-2.086, 6.027, 18.291], [-1.045, 0.613, 18.223], [-6.255, 2.417, 18.208], [-2.617, 8.748, 18.276], [2.612, 6.938, 18.223], [-6.776, 5.126, 18.259], [-1.566, 3.311, 18.275], [5.199, 6.036, 18.222], [0.002, 7.839, 18.282], [1.035, 2.42, 18.292], [-4.177, 4.212, 18.262], [2.631, 2.718, 20.625], [-2.588, 4.524, 20.645], [6.798, 6.338, 20.612], [1.589, 8.147, 20.612], [0.02, 3.622, 20.668], [-5.192, 5.429, 20.634], [4.19, 7.239, 20.627], [-1.022, 9.038, 20.685], [4.706, 4.524, 20.592], [-0.503, 6.334, 20.649], [0.545, 0.907, 20.663], [-4.676, 2.721, 20.615], [2.119, 5.428, 20.594], [-3.109, 7.229, 20.624], [-2.06, 1.814, 20.622], [-7.268, 3.626, 20.625]]}}], "notes_on_the_results": {"notes": ["at electron barriers under 0.18 eV the Fermi level is inside r²SCAN's own conduction band, whose electrons may hold the barrier up", "the search could add or remove atoms at the chemical potentials given, as if from a reservoir, and the interface energy includes what that gained; had the two crystals been their only source, with pure elements left over, the same cells would give 1.24 J/m², or less if those elements reacted in turn", "the calculated gap is 0.2 to 0.4 eV narrower than the measured one"]}, "run_times": ["structure search with the learned potential PET-MAD (202 atoms): 760 s on 16 vCPUs (Intel Xeon).", "r²SCAN relaxation in our DFT code (202 atoms): 241 s on 60 vCPUs (Intel Xeon).", "r²SCAN single point in our DFT code (202 atoms): 3,376 s on 60 vCPUs (Intel Xeon)."]}